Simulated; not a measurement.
{"formula": "CdBeSe2", "space_group": "Cm", "property": "Seebeck coefficient against doping and temperature", "of": {"carriers": "electrons"}, "method": {"name": "Boltzmann equation at a constant relaxation time, on r²SCAN's bands with spin–orbit coupling", "program": "The DFT code and BoltzTraP2 26.3.1", "known_error": "In our only tests with gaps over 1 eV in r²SCAN, on three oxides and TiCoSb, whose gaps reach 2.2 eV, it fell short of all 14 measured coefficients, typically by a third."}, "notes": ["BoltzTraP2 interpolated the bands from 438 k-points that symmetry leaves distinct, and misses further points near the edges by about 1 meV.", "Each mass is that of one parabolic band with as many electrons and the same conductivity or Seebeck coefficient.", "The values without an axis are for grains of all orientations side by side. In so low a symmetry the axes are the conductivity's principal ones, which are found anew at each doping and temperature.", "While one sign of carrier conducts, the coefficient depends on how the relaxation time changes with energy, and not on its length. The second set of values has scattering in proportion to the density of states, which in doped crystals missed measurements by more, nearly always falling short, and sometimes had the wrong sign.", "The highest power factor is sought among the dopings of 10¹⁷ to 10²¹ per cm³ that give the coefficient the carriers' own sign, and leave the Fermi level within 0.5 eV of the gap.", "Doping only moves the Fermi level in the static crystal's bands, which is crude at 10²¹ per cm³. Phonon drag and polarons are left out, and whether the crystal can be so doped or so heated isn't calculated.", "The remaining notes are on the crystal's structure and ground state.", "The gap in r²SCAN is typically 20 to 30% too narrow, by our tests."], "caution": "Some of these results are doubtful; see the notes after them.", "structure": {"cell": {"a": 13.064, "b": 3.915, "c": 7.059, "beta": 98.6}, "sites": [["Cd", "2a", 0, 0, 0], ["Cd", "2a", 0.2383, 0, 0.7205], ["Be", "2a", 0.4878, 0, 0.471], ["Be", "2a", 0.7481, 0, 0.2425], ["Se", "2a", 0.2039, 0, 0.0798], ["Se", "2a", 0.4415, 0, 0.7605], ["Se", "2a", 0.6611, 0, 0.4945], ["Se", "2a", 0.9221, 0, 0.3238]], "relaxed_in": "r²SCAN", "starting_structure": "a calculated one from the Alexandria database"}, "values": {"net_doping_per_cm3": [1e+18, 1e+19, 1e+20, 1e+21], "seebeck_coefficient_microvolt_per_K": {"300 K": [-277, -110, -29, null], "600 K": [-368, -183, -59, null], "900 K": [-425, -234, -87, null]}, "seebeck_coefficient_with_scattering_by_density_of_states_microvolt_per_K": {"300 K": [-226, -72, -8, null], "600 K": [-312, -131, -18, null], "900 K": [-364, -174, -31, null]}, "seebeck_coefficient_by_axis_microvolt_per_K": {"best conducting": {"300 K": [-278, -111, -31, null], "600 K": [-371, -185, -62, null], "900 K": [-429, -238, -94, null]}, "second": {"300 K": [-277, -109, -29, null], "600 K": [-368, -182, -59, null], "900 K": [-424, -234, -88, null]}, "third": {"300 K": [-276, -108, -27, null], "600 K": [-366, -180, -53, null], "900 K": [-420, -228, -77, null]}}, "conductivity_over_relaxation_time_1e18_per_ohm_m_s": {"300 K": [0.15, 1.4, 10, null], "600 K": [0.14, 1.3, 10, null], "900 K": [0.13, 1.2, 9.6, null]}, "conductivity_over_relaxation_time_by_axis_1e18_per_ohm_m_s": {"best conducting": {"300 K": [0.16, 1.5, 12, null], "600 K": [0.15, 1.5, 12, null], "900 K": [0.14, 1.4, 12, null]}, "second": {"300 K": [0.15, 1.4, 10, null], "600 K": [0.14, 1.3, 10, null], "900 K": [0.13, 1.2, 9.7, null]}, "third": {"300 K": [0.13, 1.2, 8.5, null], "600 K": [0.12, 1.1, 8.2, null], "900 K": [0.11, 1.0, 7.7, null]}}, "fermi_level_above_the_conduction_band_bottom_eV": {"300 K": [-0.01, 0.08, 0.35, null], "600 K": [-0.09, 0.05, 0.34, null], "900 K": [-0.19, 0.01, 0.32, null]}, "conductivity_mass_in_electron_masses": {"300 K": [0.19, 0.2, 0.27, null], "600 K": [0.21, 0.22, 0.28, null], "900 K": [0.23, 0.23, 0.29, null]}, "seebeck_mass_in_electron_masses": {"300 K": [0.18, 0.19, 0.21, null], "600 K": [0.19, 0.19, 0.21, null], "900 K": [0.2, 0.2, 0.22, null]}, "highest_power_factor_over_relaxation_time_1e10_W_per_m_K2_s": {"300 K": 1.7, "600 K": 4.6, "900 K": 8.2}, "doping_at_that_power_factor_per_cm3": {"300 K": 7e+18, "600 K": 2e+19, "900 K": 4e+19}, "seebeck_coefficient_at_that_power_factor_microvolt_per_K": {"300 K": -133, "600 K": -138, "900 K": -138}, "gap_of_these_bands_eV": 1.97}, "ground_state": {"method": "r²SCAN", "program": "dft", "energy_above_hull_meV_per_atom": 55, "magnetic_order": "none"}, "notes_on_the_results": {"notes": ["The bands have a gap of 1.97 eV, against a gap of 2.03 eV without spin–orbit coupling.", "Within 0.3 eV of their bottom, the conduction bands have minima at Γ (one valley).", "A null Seebeck coefficient at one doping is where the Fermi level would lie over 0.5 eV beyond the gap, which wasn't calculated."]}, "run_times": {"this_property": ["r²SCAN+SOC single point with band energies, 4 runs (8 atoms, 60 k-points): from 27 s (bands at 42 k-points) to 67 s (bands at 222 k-points) on 16 vCPUs (Intel Xeon), summing to 3.1 min.", "BoltzTraP2, band interpolation and Boltzmann transport (8 atoms, 12 bands, 438 irreducible k-points): 36 s on 4 vCPUs (AMD EPYC).", "BoltzTraP2, band interpolation and search for valleys (8 atoms, 12 bands, 438 irreducible k-points): 28 s on 4 vCPUs (AMD EPYC).", "Together these used 54 vCPU-minutes."]}}